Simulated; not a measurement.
{"step": "Mo(PF3)2* → Mo(PF3)* + PF3*", "face": "Mo₃Si(110)", "about": "Part of a network of reactions for the thermal atomic layer deposition of Mo3Si on itself. The slab was cut from the crystal at rev-vdW-DF2's lattice (a = 4.891 Å), and is 6.7 Å thick, with its lowest 44% of atoms held and Si outermost. In rev-vdW-DF2 it had the lowest surface energy of 15 endings of 5 low-index faces that aren't polar, each in its smallest cell, at chemical potentials midway between those of the film's equilibria with its two neighbouring solids. In rev-vdW-DF2's tests of this slab with Cl, CO and an adatom, a finer k-mesh than the energies' moved an energy of adsorption by up to 0.008 eV (0.5%), a wider cell (where the site was the same) by 0.005 eV (0.3%), and more held layers by 0.05 eV (3.1%), where the percentages are of those energies' mean size.", "method": "Plane-wave PAW DFT in our DFT code. rev-vdW-DF2 made the structures and vibrations, from starts that learned potentials proposed, and r²SCAN+rVV10, optB88-vdW and RPBE are single points on those structures. optB88-vdW is close kin to rev-vdW-DF2, so their agreement shows little, and RPBE has no dispersion, so it binds large fragments too weakly. A star marks what is adsorbed. Each fragment is alone in its cell on a clean face, where a film that grows is crowded and rough. Energies are electronic, with no zero-point energy unless they say so. The slab is Mo48Si24, with its lowest 32 atoms held, in a cell of 1.35 nm² by 25 Å, with a dipole correction. Its k-mesh is 2×2 shifted for structures and 3×3 shifted for energies, which are extrapolated from a Gaussian smearing of 0.2 eV. Each energy had a search for lower electronic states. rev-vdW-DF2's also tested for a magnet, and the other methods have spin only where it found one. Wavenumbers are with the slab held still, so by the reduced mass the stretch of a bond to one of its atoms is too low, by up to about half where that atom is much the lighter. Reactants and products are each at their lowest found, and apart, from runs that aren't among those timed here. Atoms count as bonded within 1.22 times the sum of their covalent radii plus 0.1 Å, and hollows of different stacking aren't told apart.", "search": "The learned potential PET-MAD began 18 scans and 40 guesses with the bonds half made, and refined the lowest, which it also tried at 24 other places. Another learned potential climbed from 32 copies of the lowest tops. DFT tried 3 of the lowest paths, and a lower one may exist. Moves between sites and conformers are taken to be faster than the step. One calculator jumped between all these structures, which is the likely cause of any warning on its trajectory's energy.", "known_errors": ["Against 15 barriers of small molecules on Ru, Rh, Ir and NiAl, derived from measurements (three are those of functionals that match molecular beams, one of them RPBE), the mean absolute error was 0.41 eV (46% of the mean size) in rev-vdW-DF2, 0.50 (55%) in r²SCAN+rVV10, 0.35 (39%) in optB88-vdW and 0.16 (18%) in RPBE. On average rev-vdW-DF2 put the 7 from the gas 0.56 eV (77%) too low, the 5 splittings on the surface 0.29 eV (31%) too low and the 3 recombinations 0.28 eV (22%) too high. In rev-vdW-DF2, 29 differences between them of over 0.2 eV (0.87 on average) were 58% off, and 86% had the right sign. So rev-vdW-DF2 missed our pass mark (0.2 eV and 25%, with differences under 50% off and 85% right in sign). RPBE met it. Trends between faces are barely tested. No measured case had a halogen, a precursor or a large ligand, or was on Mo or a silicide.", "In all 26 whole reactions that were checked against tabulated enthalpies (of metal halides, carbonyls and RuO₄), all four methods put the way from the gaseous precursor to the film too far uphill, by a mean 1.6 to 1.9 eV a molecule (47% to 57% of the mean size). Their spread doesn't show this error, and how it's shared among the steps is unknown.", "A random 162 steps were searched again on PET-MAD alone, about three times as hard and from another seed. In rev-vdW-DF2 its top was over 0.1 eV lower (about 14% of a typical barrier) in 24, and that much higher in 11. Only 10 of the lower ones were converged saddles that lead to the products, and those were at most 0.5 eV lower.", "As a test of the program alone, VASP made r²SCAN+rVV10 single points on the same structures for 1099 steps of smaller fragments without spin. Its barriers differed from our DFT code's by a mean 0.004 eV (0.6% of their mean size), and by at most 0.03."], "outcome": "The top is a saddle that was converged on DFT's forces, with a negative curvature along its mode. DFT relaxations from its two sides gave the structures before and after it. Those could stop at 0.05 eV/Å, so either may be a shelf and no true minimum.", "top_above_the_reactants_eV": {"rev-vdW-DF2": 1.13, "r²SCAN+rVV10": 1.36, "optB88-vdW": 1.08, "RPBE": 1.08, "range": "0.28 eV, 24% of their mean size (0.28 eV without RPBE)"}, "reaction_energy_eV": {"rev-vdW-DF2": 0.06, "r²SCAN+rVV10": 0.17, "optB88-vdW": 0.07, "RPBE": -0.04, "range": "0.21 eV, of values near zero (0.11 eV without RPBE)", "signs": "differ, but only by RPBE's"}, "rates": {"about": "By transition-state theory, at kT/h over the highest in free energy of the top and the two sides, with no tunnelling, diffusion or count of equivalent paths. Where two fragments meet, a constant is per site, and is to be multiplied by both coverages. The adsorbate's atoms vibrate harmonically on a rigid slab, with imaginary modes and those under 50 cm⁻¹ raised to that, which understates the entropy of what is loosely bound.", "°C": [200, 300, 400], "forward": {"rev-vdW-DF2_zero_point_change_to_the_top_eV": -0.04, "rev-vdW-DF2_prefactor_over_the_top_at_300_°C_per_s": "5.6e+13", "log10_rate_constant_per_s": {"rev-vdW-DF2": [2.0, 4.1, 5.6], "r²SCAN+rVV10": [-0.4, 2.1, 3.9], "optB88-vdW": [2.6, 4.6, 6.0], "RPBE": [2.6, 4.6, 6.0], "range": [3.0, 2.5, 2.1], "range_without_RPBE": [3.0, 2.5, 2.1]}}, "backward": {"rev-vdW-DF2_zero_point_change_to_the_top_eV": -0.03, "rev-vdW-DF2_prefactor_over_the_top_at_300_°C_per_s": "2.3e+13", "log10_rate_constant_per_s": {"rev-vdW-DF2": [2.3, 4.3, 5.6], "r²SCAN+rVV10": [1.0, 3.2, 4.8], "optB88-vdW": [2.9, 4.7, 6.1], "RPBE": [1.8, 3.9, 5.3], "range": [1.9, 1.5, 1.3], "range_without_RPBE": [1.9, 1.5, 1.3]}}}, "in_rev-vdW-DF2": {"apart": {"Mo(PF3)2*": "Mo to 3 Mo and 3 Si", "Mo(PF3)*": "Mo to 3 Mo and 3 Si", "PF3*": "P to 1 Mo"}, "along_the_path": {"before": {"eV_against_the_top_on_the_structures_mesh": -1.13, "parting_Mo1–P7_Å": 2.35, "bonded": "Mo to 3 Mo and 3 Si"}, "top": {"eV_against_the_top_on_the_structures_mesh": 0.0, "parting_Mo1–P7_Å": 3.21, "bonded": "Mo to 3 Mo and 3 Si"}, "after": {"eV_against_the_top_on_the_structures_mesh": -1.05, "parting_Mo1–P7_Å": 4.18, "bonded": "Mo to 3 Mo and 3 Si; P to 1 Mo"}}, "at_the_top": {"bonds_to_the_slab_Å": {"Mo1–Mo(s)": [2.4, 2.85, 2.86], "Mo1–Si(s)": [2.59, 2.69, 2.75]}, "own_bonds_Å": {"Mo1–P3": 2.4, "F2–P3": 1.58, "P3–F4": 1.58, "P3–F5": 1.58, "F6–P7": 1.6, "P7–F8": 1.6, "P7–F9": 1.59}, "bader_charge_e": -0.0, "bader_charges_e": {"Mo1": 0.31, "F2": -0.79, "P3": 2.22, "F4": -0.81, "F5": -0.79, "F6": -0.8, "P7": 2.25, "F8": -0.8, "F9": -0.8}, "work_function_eV": {"clean": 4.7, "with_it": 5.14}, "d_band_centre_of_the_bonded_atoms_when_clean_eV": -0.36, "largest_move_of_a_slab_atom_Å": 0.18, "wavenumbers_cm-1": "116i 22 27 35 42 45 49 76 98 103 114 144 190 192 247 306 336 338 347 440 471 741 760 796 804 811 815", "structure_Å": "Mo1 0.00 0.00 0.89; F2 -0.35 1.01 4.16; P3 0.60 1.15 2.90; F4 0.76 2.72 2.94; F5 1.97 0.81 3.63; F6 0.23 -1.94 3.60; P7 0.84 -2.73 2.35; F8 0.41 -4.17 2.88; F9 2.35 -2.76 2.82; Mo(s) 0.59 -1.25 -1.60; Mo(s) -1.44 0.19 -1.58; Mo(s) 1.05 1.55 -0.60; Si(s) -1.35 2.27 0.13; Si(s) 2.54 -0.47 0.12; Si(s) -1.49 -1.93 0.03"}}, "run_times": ["a search for a fragment's poses with the learned potential PET-MAD (81 atoms): 921 s on 16 vCPUs (AMD EPYC).", "a search for a step's saddles with the learned potential PET-MAD (81 atoms): 2,343 s on 16 vCPUs (AMD EPYC).", "rev-vdW-DF2 search for a saddle and its ends in our DFT code, with the learned potential PET-MAD choosing the steps, 2 runs (81 atoms): 497 to 1,070 s each on 16 vCPUs (AMD EPYC).", "rev-vdW-DF2 relaxation of a slab in our DFT code (72 atoms): 31 s on 16 vCPUs (AMD EPYC).", "rev-vdW-DF2 single point on a slab in our DFT code, with a search for lower electronic states, 3 runs (72 to 81 atoms): 15 to 281 s each on 16 vCPUs (AMD EPYC).", "r²SCAN+rVV10 single point on a slab in our DFT code, with a search for lower electronic states, 2 runs (72 to 81 atoms): 108 to 165 s each on 16 vCPUs (AMD EPYC).", "optB88-vdW single point on a slab in our DFT code, with a search for lower electronic states, 2 runs (72 to 81 atoms): 43 to 61 s each on 16 vCPUs (AMD EPYC).", "RPBE single point on a slab in our DFT code, with a search for lower electronic states, 2 runs (72 to 81 atoms): 35 to 36 s each on 16 vCPUs (AMD EPYC).", "searches for saddles and their ends with a learned potential, and not DFT (81 atoms): 29 s on one shared H100.", "rev-vdW-DF2 force constants of an adsorbate by finite differences in our DFT code, 2 runs (81 atoms): 377 to 457 s each on 16 vCPUs (AMD EPYC)."]}